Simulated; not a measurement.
{"formula": "YAgF4", "space_group": "Cmmm", "property": "spin–orbit splittings at the band edges", "method": {"name": "r²SCAN with spin–orbit coupling", "program": "dft", "known_error": "In our tests on 11 semiconductors with no atom heavier than tellurium, r²SCAN's split-off energies were typically 5% under the measured ones (in Carrier and Wei, arXiv:cond-mat/0403409), while its gaps are usually too narrow, and its spin splittings have had only one test against measurement (Sakano et al., arXiv:1205.3005)."}, "notes": ["The bands, and so the gap, were made self-consistent with spin–orbit coupling, with no atom moved.", "The crystal has an inversion, which with time reversal keeps every level twofold, so no band's spins are split.", "Coordinates of k are in the reciprocal axes of the conventional cell.", "The remaining notes are on the crystal's structure and ground state.", "r²SCAN puts Cu's and Ag's filled d levels too high, so such a compound's gap is typically 1 to 2 eV too narrow, and can close."], "caution": "The crystal's structure or ground state is in some doubt; see the notes after the results.", "structure": {"cell": {"a": 7.475, "b": 7.699, "c": 3.585}, "sites": [["Ag", "2a", 0, 0, 0], ["Y", "2c", 0.5, 0, 0.5], ["F", "4h", 0.2151, 0, 0.5], ["F", "4i", 0, 0.329, 0]], "relaxed_in": "r²SCAN", "starting_structure": "a calculated one from the Alexandria database"}, "values": {"r²SCAN_gap_without_the_coupling_eV": 2.77, "r²SCAN_gap_with_the_coupling_eV": 2.72, "valence_top_at": "zone-boundary point k = (0.5, 0.5, 0)", "conduction_bottom_at": "Γ", "valence_spin_splitting_meV": 0, "valence_spin_splitting_coefficient_α_eV_Å": 0, "conduction_spin_splitting_meV": 0, "conduction_spin_splitting_coefficient_α_eV_Å": 0}, "ground_state": {"method": "r²SCAN", "program": "dft", "energy_above_hull_meV_per_atom": 161, "magnetic_order": "none"}, "notes_on_the_results": {"notes": ["Without the coupling, neither edge is a threefold level that lies clear of the other bands, so no split-off energy is given.", "The remaining notes are on the crystal's structure and ground state.", "The crystal lies 161 meV per atom above another structure of this formula, one built by analogy with a form of KGdF₄, in space group Pnma."]}, "run_times": {"this_property": ["r²SCAN+SOC single point with band energies (6 atoms, 90 k-points, with a search for the band edges over many further k-points): 3 s on 16 vCPUs (AMD EPYC)."]}}